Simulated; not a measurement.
{"formula": "Rb2MnCl4", "space_group": "I4/mmm", "property": "magnetic ground state among collinear orders", "method": {"name": "r²SCAN+U+rVV10 (U = 1.7 eV on Mn)", "program": "dft", "known_error": "On oxides and halides with a U in our tests, it told rightly whether a magnet has a net moment or is an antiferromagnet in 158 of 184, missed measured ordered moments by 0.3 μB on average, and gave an order to 10 of 11 that really have none. Its competing phases and elements may have used one too. Put on one zero, their energies agreed within 0.13 meV per atom in nine of ten, but about one magnetic run in fifty ended in another state."}, "notes": ["The moments are spins alone, and a site's is that within a sphere whose radius is about 0.4 of its atom's shortest bond.", "In our tests on five chlorides and bromides, the gap in r²SCAN with a U was up to 1.5 eV too narrow."], "caution": "Some of these results are doubtful; see the notes after them.", "structure": {"cell": {"a": 5.015, "c": 16.096}, "sites": [["Rb", "4e", 0, 0, 0.3582], ["Mn", "2a", 0, 0, 0], ["Cl", "4c", 0, 0.5, 0], ["Cl", "4e", 0, 0, 0.1576]], "relaxed_in": "r²SCAN+U+rVV10 (U = 1.7 eV on Mn)", "starting_structure": "a measured one from the Crystallography Open Database"}, "values": {"magnetic_order": "antiferromagnetic", "kind_of_order_is_decided_in_this_method": true, "net_moment_μB_per_formula_unit": 0.0, "site_moments_μB": {"Mn": [4.45, -4.45]}, "list_of_orders": [{"order": "the ground state's order (spins opposed in all of the Mn–Mn pairs at 5.02 Å and half at 8.79 Å)", "energy_meV_per_magnetic_atom": -33}, {"order": "spins opposed in half of the Mn–Mn pairs at 5.02 Å and half at 8.79 Å", "energy_meV_per_magnetic_atom": -18.1}, {"order": "spins opposed in none of the Mn–Mn pairs at 5.02 Å and all at 8.79 Å", "energy_meV_per_magnetic_atom": -0.1}, {"order": "parallel spins", "energy_meV_per_magnetic_atom": 0}]}, "measured": ["The measured magnetic order is antiferromagnetic, at low temperature (quoted by Pich and Schwabl, arXiv:cond-mat/9310049, 1993).", "A real order can be non-collinear, or repeat over a longer distance than any of the few arrangements that are calculated."], "ground_state": {"method": "r²SCAN+U+rVV10", "program": "dft", "energy_above_hull_meV_per_atom": 0}, "notes_on_the_results": {"notes": ["By their coarse meshes of k-points, the list's energies can be several meV off.", "Only estimates put some other structures of this formula higher, so one may still be lower. They rest on stored DFT results in the DFT code's r²SCAN+U, shifted by a fit to the scale of the DFT code's r²SCAN+U+rVV10. Only the shift depends on structures that a learned potential relaxed.", "Spins are opposed in all of the Mn–Mn pairs at 5.02 Å and in none at 7.09 Å. The spins form alternating (110) layers, 3.5 Å apart. The pairs that Cl bridges at over 140° are Mn–Cl–Mn at 5.02 Å (180°), all opposed.", "This is the lowest state found from four collinear starts. The list's distances and energies, per Mn, are from rougher runs with fewer k-points, on the structure relaxed from parallel spins. With the full k-points, and relaxed only where that promised a gain, this state lies 33 meV per Mn below parallel spins. Relaxing this order promised next to no gain, so its structure is the one to which the parallel start relaxed."]}}